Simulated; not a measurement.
{"formula": "Bi2IrO6", "space_group": "Pc", "property": "surface energy and work function", "of": {"face": "(1 0 0)", "terminations": ["half a plane of O, with O at 1.46 Å, Ir at 1.85 Å, O at 2.29 Å, O at 3.71 Å and Bi at 4.69 Å beneath it as cut", "half a plane of O, with Bi at 1.06 Å beneath it as cut"]}, "method": {"name": "r²SCAN on a slab", "program": "dft", "known_error": "In our r²SCAN tests on four faces of Fe and Ni, work functions were 0.25 to 1.0 eV too low, and Fe's mean surface energy matched measurement; other magnets' are untested."}, "notes": ["The slab was started in the crystal's magnetic order, and no other was tried at the face.", "The surface stress is rough: in our test on one face of a metal, it went from 0.8 to 1.9 N/m with the mesh and the thickness.", "The moments are sizes, for each element's outermost atoms, however deep those lie. Each is within a sphere whose radius is about 0.4 of its atom's shortest bond, so a change in that bond at the face changes the value by that alone.", "The cut leaves half of one plane on each side, and a face that ends in a whole plane can have very different values.", "The cut breaks 7.2 Bi–O (2.42 to 2.57 Å) and 3.6 Ir–O (1.89 Å) bonds per nm², besides 7.2 Bi–O (2.84 Å) contacts, for the two new faces together.", "The slab's two sides differ, so its energy and stress are their means, and any pair of numbers is in the order of the terminations.", "The slab is bare and stoichiometric. A learned potential (PET-OMat) chose its cut and starting positions, from which r²SCAN relaxed it, with its middle held. A reconstruction may have been missed, and no other thickness was tried.", "The values leave out spin–orbit coupling.", "The remaining notes are on the crystal's structure and ground state.", "Without a U, r²SCAN can turn an insulating oxide or halide with moments into a metal.", "The magnetic orders were compared without spin–orbit coupling, which is strong on Ir, and can change which is lowest.", "r²SCAN can give a metal moments that are too large, or that the real one lacks, and can choose the wrong order."], "caution": "The crystal's structure or ground state is in some doubt; see the notes after the results.", "structure": {"cell": {"a": 8.783, "b": 5.273, "c": 5.273, "beta": 106.88}, "sites": [["Bi", "2a", 0, 0.2373, 0], ["Bi", "2a", 0.3157, 0.2637, 0.6532], ["Ir", "2a", 0.6539, 0.2494, 0.2643], ["O", "2a", 0.1525, 0.0076, 0.8086], ["O", "2a", 0.159, 0.4916, 0.3129], ["O", "2a", 0.4325, 0.3274, 0.1432], ["O", "2a", 0.6019, 0.0486, 0.5361], ["O", "2a", 0.6997, 0.4483, 0.9863], ["O", "2a", 0.874, 0.1717, 0.3788]], "relaxed_in": "r²SCAN", "starting_structure": "a guess, made by putting other elements into another crystal's structure, and relaxing or resizing it with learned potentials", "slab": {"atoms": 72, "thickness_A": 16.8, "surface_cell": {"a": 5.27, "b": 10.55, "gamma": 90.0}}}, "values": {"mean_surface_energy_J_per_m2": 1.06, "work_function_eV": [6.62, 5.09], "mean_tensile_surface_stress_averaged_over_directions_N_per_m": -0.1, "outer_atoms_move_out_from_slab_middle_A": [{"O": -0.24}, {"O": -0.11}], "moment_within_spheres_of_topmost_atoms_μB": [{"Ir": 0.24}, {"Ir": 0.78}], "their_moment_within_spheres_in_the_crystal_μB": [{"Ir": 0.8}, {"Ir": 0.8}]}, "ground_state": {"method": "r²SCAN", "program": "dft", "energy_above_hull_meV_per_atom": 16, "magnetic_order": "antiferromagnetic"}, "notes_on_the_results": {"notes": ["Another cut of this face gives 1.04 J/m², as the mean of its two sides.", "The remaining notes are on the crystal's structure and ground state.", "Learned potentials relaxed some other structures of this formula and put them higher, and DFT didn't calculate them, so one may still be lower.", "Spin–orbit coupling takes the ground state's density of states at the Fermi level from 0.07 to 0.17 per eV per atom."]}, "run_times": {"this_property": ["The learned potential PET-OMat, first guess at the structure, which DFT may not use (18 atoms): 9 s on 4 vCPUs (AMD EPYC).", "The learned potential PET-OMat, screening and relaxations of candidate slabs, 5 runs: from 75 s (at most 96 atoms, 1 face) to 8.2 min (at most 96 atoms, 15 faces) on 16 vCPUs (AMD EPYC), summing to 19 min.", "r²SCAN relaxation in a fixed cell, 7 runs (spin-polarised, cell with vacuum): from 5.3 min (36 atoms, 35 k-points, 10 steps) to 13 min (72 atoms, 28 k-points, 10 steps) on 16 vCPUs (AMD EPYC), summing to 59 min.", "r²SCAN single point, 7 runs (spin-polarised): from 2.9 min (18 atoms, 1,001 k-points) to 11 min (72 atoms, 66 k-points, cell with vacuum) on 16 vCPUs, summing to 43 min.", "r²SCAN single point, 2 runs (spin-polarised): 3.8 min (36 atoms, 528 k-points) and 5.3 min (72 atoms, 66 k-points, cell with vacuum) on 32 vCPUs (AMD EPYC).", "r²SCAN single point with band energies (36 atoms, 77 k-points, bands at 29 k-points, spin-polarised, cell with vacuum): 6.1 min on 16 vCPUs (AMD EPYC).", "Together these used 39 vCPU-hours.", "These runs were for 5 cuts of its faces together."]}}